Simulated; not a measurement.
{"title": "On bare CuO(111), one Cu atom takes 2 Cl and then 1 NH₃", "sort": "ligand addition", "process": "A model of a step in thermal atomic layer etching. Materials and reagents are varied systematically, so this pair needn't be a known or workable etch.", "surface": "bare CuO(111). The reacting atom is one of the top Cu atoms, chosen for its low coordination. It starts with 3 O as neighbours.", "notation": "Each energy is that of its equation's right side less the left, so it's negative where energy is released. What isn't in square brackets is a gas.", "series": [{"series": "On oxides, a metal atom takes 2 Cl and then 1 NH₃", "what_changes": "the surface", "here": "bare CuO(111)"}, {"series": "On bare CuO(111), one Cu atom takes 2 Cl and then 1 of a neutral base", "what_changes": "the ligand", "here": "NH₃"}, {"series": "On bare CuO(111), one Cu atom takes 2 Cl and then one NH₃ after another", "what_changes": "their number", "here": 1}], "method": {"slab": "The slab was cut from the crystal, at r²SCAN+rVV10's lattice, as a stoichiometric and nonpolar one whose ending the learned potential PET-MAD chose. Both its sides were relaxed in r²SCAN+rVV10 before its lowest atoms were held. Its ions start in high spin, in an antiferromagnetic order. The searches for lower electronic states keep that order, and no Hubbard U is used. For this record DFT relaxed all but the 32 held atoms of the slab's 128 (Cu₆₄O₆₄), in a periodic cell of 11.49 by 12.90 Å at 111° (1.39 nm²) that is 27.5 Å high.", "dft": "Plane-wave PAW DFT in our DFT code, with a cutoff of 570 eV (around which the plane waves fade out), a 2×2 mesh of k-points shifted from Γ by 0.5 and 0.5 of a step, Gaussian smearing of 0.02 eV and a dipole correction. Each gas is one molecule in a box, at the same cutoff. Structures were converged on r²SCAN+rVV10's own forces, to 0.03 eV/Å unless a doubt says otherwise, by our optimiser, in which a learned potential only chooses the next point. Each energy is then a single point with a search for lower electronic states, magnetic ones included. The values in HSE06-D3(BJ), rev-vdW-DF2 and RPBE are such single points on r²SCAN+rVV10's structures, and not those methods' own minima or saddles. RPBE has no dispersion term, so can put a state that dispersion binds, as it does a large adsorbed molecule, far too high.", "search": "Each changed surface was searched with the potential PET-MAD-S 1.6, learned from r²SCAN without spin, with D3(BJ) added, in 480 to 720 relaxations from random starts, short hot dynamics, ligands placed anew, hops of anions and hops of protons. The lowest forms were then annealed and ranked again by a second learned potential, for further starts. Only forms in which every ligand is whole and bonded to the reacting atom, and no other metal atom has moved by over 1.6 Å, were counted. Those counts include a deeper search, from new starts and with more moves of anions, for the surface with 2 Cl on its Cu atom and 2 H on its O atoms, the surface with 2 Cl and 1 NH₃ on its Cu atom and 2 H on its O atoms and the surface without its Cu atom and with 2 H in its place. Some of its starts had the Cl and OH where other ligands' searches had put them. The vacancy was also searched without the limit on moves, which found nothing over 0.1 eV below the given form. More starts were then made from these states' forms and their relatives' (with other ligands, or more or fewer, on this slab or a like one), and most were first relaxed and ranked with a second learned potential. Such a start led DFT to the given form of [the surface without its Cu atom and with 2 H in its place]. This record's counts and times leave out that ranking, and the starts that weren't kept. Molecules' shapes and spins were searched with the learned potential OrbMol-v2. DFT relaxed the lowest one or few of each, and its own lowest is given. A lower form may exist.", "crystal": "The bulk crystal is CuO in the space group P2_1/c, relaxed in r²SCAN+rVV10, with a 3×6×4 mesh of k-points. It starts as an antiferromagnet, and its largest moment in μB ends at 0.7 in HSE06-D3(BJ), 0.4 in RPBE, 0.3 in rev-vdW-DF2 and 0.6 in r²SCAN+rVV10."}, "known_errors": ["This sort of step hasn't been checked against measurements on surfaces.", "A search with twice the effort and another seed led DFT to a form of one of the changed surfaces over 0.1 eV lower in 11 of 46 repeated cases (by up to 1.33 eV). Those repeats were made without any deeper search. On halides, slabs with 1.5 to 2.1 times the atoms changed 12 cases' energies by 0.076 eV on average (2.1% of their mean size), and by at most 0.22. VASP, on the same structures and where it found the same total moments, changed 26 cases' energies by 0.035 eV on average (1.3% of their mean size), and by at most 0.18. A finer k-mesh changed 24 cases' energies by 0.007 eV on average (0.2% of their mean size), and by at most 0.08.", "With two or more ligands on the atom, one search alone can miss a far lower form. ", "Molecules and crystals passed our check of the changes between like cases, against measured or tabulated enthalpies, which include the vibrations that these energies lack. r²SCAN+rVV10's mean errors, with their shares of the enthalpies' mean size, were 0.17 eV (5%) for 19 sublimations of halides, 0.10 eV (9%) for 13 gaseous dimers and adducts, 0.31 eV (33%) for 9 gas reactions that each exchange two to four F for Cl (half of it from InF₃ alone) and 0.33 eV (35%) for 4 reactions that form gaseous acetylacetonates. In the first two groups its values mostly lie above the enthalpies. On r²SCAN+rVV10's structures the four shares were 4, 8, 50 and 52% in HSE06-D3(BJ); 11, 10, 39 and 46% in rev-vdW-DF2; 43, 42, 41 and 53% in RPBE; 4, 5, 35 and 24% in ωB97M-V.", "Energies are electronic ones, extrapolated to no smearing, with no zero-point, thermal or entropy terms and no spin–orbit coupling. They hold for this slab and coverage, and the slab's size wasn't varied for this case.", "These are differences between minima. No barrier was calculated, nor any decomposition of the ligands, and each gas is the one written molecule, though some would condense or form larger ones."], "doubts": ["r²SCAN+rVV10 makes CuO's cell 10% shorter along a and 14% longer along b than measured (Crystallography Open Database, 7212242), and the slab has that lattice."], "values": [{"quantity": "energy to take up the last ligand", "definition": "[the surface with 2 Cl on its Cu atom and 2 H on its O atoms] + NH₃ → [the surface with 2 Cl and 1 NH₃ on its Cu atom and 2 H on its O atoms]", "eV": {"r²SCAN+rVV10": -0.35, "HSE06-D3(BJ)": 0.1, "rev-vdW-DF2": -0.65, "RPBE": -0.45}, "agreement": "The 3 methods with dispersion disagree on the sign, and span 0.75 eV, at least twice the size of r²SCAN+rVV10's value. RPBE, without dispersion, has the same sign as r²SCAN+rVV10."}, {"quantity": "energy for the atom to leave with its ligands", "definition": "[the surface with 2 Cl and 1 NH₃ on its Cu atom and 2 H on its O atoms] → [the surface without its Cu atom and with 2 H in its place] + CuCl₂(NH₃)", "eV": {"r²SCAN+rVV10": 2.69, "HSE06-D3(BJ)": 1.84, "rev-vdW-DF2": 2.65, "RPBE": 1.44}, "agreement": "The 3 methods with dispersion agree on the sign, and span 0.85 eV, or 32% of r²SCAN+rVV10's value. RPBE, without dispersion, has the same sign as r²SCAN+rVV10."}, {"quantity": "energy of the whole removal from this site", "definition": "[the starting surface] + 2 HCl + NH₃ → [the surface without its Cu atom and with 2 H in its place] + CuCl₂(NH₃)", "eV": {"r²SCAN+rVV10": -1.68, "HSE06-D3(BJ)": -1.92, "rev-vdW-DF2": -1.22}}, {"quantity": "energy of the whole removal from the bulk crystal", "definition": "[one Cu atom's share of the bulk crystal] + 2 HCl + NH₃ → CuCl₂(NH₃) + H₂O", "eV": {"r²SCAN+rVV10": -0.69, "HSE06-D3(BJ)": -0.84, "rev-vdW-DF2": -0.77, "RPBE": -1.34}, "agreement": "The 3 methods with dispersion agree on the sign, and span 0.15 eV, or 22% of r²SCAN+rVV10's value. RPBE, without dispersion, has the same sign as r²SCAN+rVV10."}], "notes": ["In the search for the surface with 2 Cl on its Cu atom and 2 H on its O atoms, the learned potential met a form 0.21 eV below its own lowest, in which a ligand was no longer bonded to the reacting atom, and which DFT didn't calculate. That form was passed over, so the state may be metastable.", "In the search for the surface with 2 Cl and 1 NH₃ on its Cu atom and 2 H on its O atoms, the learned potential met a form 0.75 eV below its own lowest, in which a ligand was no longer bonded to the reacting atom, and which DFT didn't calculate. That form was passed over, so the state may be metastable.", "With 2 Cl and 1 NH₃, the Cu atom has moved 6.1 Å from its site, and is already partly removed.", "In RPBE and rev-vdW-DF2 a slab has next to no gap where r²SCAN+rVV10 gives it one, so those values are less sure.", "rev-vdW-DF2's values are less sure, since the program warned of the starting surface, the surface with 2 Cl on its Cu atom and 2 H on its O atoms, the surface with 2 Cl and 1 NH₃ on its Cu atom and 2 H on its O atoms and the surface without its Cu atom and with 2 H in its place (changed order, unconfirmed state).", "In rev-vdW-DF2 the atoms' moments differ much from r²SCAN+rVV10's in the starting surface, the surface with 2 Cl on its Cu atom and 2 H on its O atoms, the surface with 2 Cl and 1 NH₃ on its Cu atom and 2 H on its O atoms and the surface without its Cu atom and with 2 H in its place.", "RPBE's values are less sure, since the program warned of the starting surface, the surface with 2 Cl on its Cu atom and 2 H on its O atoms, the surface with 2 Cl and 1 NH₃ on its Cu atom and 2 H on its O atoms and the surface without its Cu atom and with 2 H in its place (changed order, lower energy magnetic state, unconfirmed state, unfinished search).", "In RPBE the atoms' moments differ much from r²SCAN+rVV10's in the starting surface, the surface with 2 Cl on its Cu atom and 2 H on its O atoms, the surface with 2 Cl and 1 NH₃ on its Cu atom and 2 H on its O atoms and the surface without its Cu atom and with 2 H in its place."], "states": {"about": "All of these are r²SCAN+rVV10's, unless a key names another method. An atom's number is its place in the cell, and a bonded neighbour is any atom within about 1.3 times the sum of the covalent radii. Atoms' moments are Hirshfeld's. A slab's gap and edges are those of the whole thin slab at its k-points, surface states and underside included, so they aren't the material's own. Those points omit Γ, so they can overstate even the slab's gap, and serve only to compare states. Where a molecule has no bound empty level, its LUMO is a state of its box. The dipole is the whole cell's, and is positive where its positive end is on top. Numbers differ from state to state. Positions are those of the reacting atom, its ligands and their bonded neighbours, or of the atoms around a vacancy, with the vacuum along +z.", "each": [{"state": "the starting surface", "formula": "Cu₆₄O₆₄", "bonded_neighbours_Å": {"Cu60": "O120 1.81, O112 1.90, O100 1.93"}, "bonds_that_tie_it_to_the_surface_Å": {"Cu60": [1.81, 1.9, 1.93]}, "bader_charges_e": {"Cu60": 0.99}, "moments_muB": {"cell": 0.0, "Cu60": 0.51, "sizes on the other Cu": "0.51 to 0.57"}, "gap_eV": {"r²SCAN+rVV10": 0.4, "HSE06-D3(BJ)": 2.13}, "band_edges_from_the_vacuum_eV": {"r²SCAN+rVV10": {"highest_filled": -5.41, "lowest_empty": -5.01}, "HSE06-D3(BJ)": {"highest_filled": -6.24, "lowest_empty": -4.11}}, "dipole_e_Å": 0.0, "positions_Å": "Cu60 -0.82 9.62 13.59; O100 -0.86 9.41 11.67; O112 -0.52 11.47 13.26; O120 -1.07 7.91 14.11"}, {"state": "the surface with 2 Cl on its Cu atom and 2 H on its O atoms", "formula": "Cu₆₄H₂O₆₄Cl₂", "bonded_neighbours_Å": {"Cu60": "O112 1.93, O100 1.99, O120 2.01, Cl130 2.45, Cl131 2.54", "H129": "O120 0.97", "H132": "O118 0.97"}, "bonds_that_tie_it_to_the_surface_Å": {"Cu60": [1.93, 1.99, 2.01]}, "ligands'_bonds_to_metal_atoms_Å": ["Cl: Cl130–Cu60 2.45, Cl130–Cu62 2.25", "Cl: Cl131–Cu45 2.24, Cl131–Cu60 2.54"], "rise_from_its_starting_place_Å": 0.26, "bader_charges_e": {"Cu60": 1.09, "Cl130": -0.58, "Cl131": -0.59, "sum over the ligands": -1.17}, "moments_muB": {"cell": 0.0, "Cu60": 0.58, "sizes on the other Cu": "0.20 to 0.59"}, "gap_eV": {"r²SCAN+rVV10": 0.19, "HSE06-D3(BJ)": 0.91}, "dipole_e_Å": -0.06}, {"state": "the surface with 2 Cl and 1 NH₃ on its Cu atom and 2 H on its O atoms", "formula": "Cu₆₄NH₅O₆₄Cl₂", "other_starts_relaxed_by_dft_lie_higher_by_eV": [0.05, 0.05, 0.14, 0.14], "bonded_neighbours_Å": {"Cu60": "N133 2.05, Cl130 2.21, Cl132 2.23, Cu36 2.42", "H129": "O120 0.98", "H131": "O119 0.97"}, "bonds_that_tie_it_to_the_surface_Å": {"Cu60": "none"}, "ligands'_bonds_to_metal_atoms_Å": ["Cl: Cl130–Cu45 2.33, Cl130–Cu60 2.21", "Cl: Cl132–Cu60 2.23, Cl132–Cu62 2.28", "NH₃: N133–Cu60 2.05"], "rise_from_its_starting_place_Å": 2.14, "bader_charges_e": {"Cu60": 0.71, "Cl130": -0.57, "Cl132": -0.58, "N133": -1.12, "sum over the ligands": -1.03}, "moments_muB": {"cell": 0.0, "Cu60": -0.18, "sizes on the other Cu": "0.09 to 0.59"}, "gap_eV": {"r²SCAN+rVV10": 0.22, "HSE06-D3(BJ)": 1.61}, "band_edges_from_the_vacuum_eV": {"r²SCAN+rVV10": {"highest_filled": -4.79, "lowest_empty": -4.57}, "HSE06-D3(BJ)": {"highest_filled": -5.69, "lowest_empty": -4.08}}, "dipole_e_Å": 0.48, "positions_Å": "Cu36 4.94 9.66 13.64; Cu45 7.72 9.69 13.68; Cu60 4.82 10.87 15.74; Cu62 2.14 9.81 13.71; O119 1.76 7.92 14.20; O120 10.39 7.84 14.12; H129 10.47 8.61 13.53; Cl130 6.96 10.30 15.79; H131 1.75 7.99 15.17; Cl132 2.67 10.31 15.86; N133 4.85 12.64 16.77; H134 3.96 12.88 17.20; H135 5.07 13.36 16.08; H136 5.57 12.66 17.49"}, {"state": "NH₃", "formula": "NH₃", "bader_charges_e": {"N1": -1.05}}, {"state": "the surface without its Cu atom and with 2 H in its place", "formula": "Cu₆₃H₂O₆₄", "other_starts_relaxed_by_dft_lie_higher_by_eV": [0.12, 0.29, 0.41], "bonded_neighbours_Å": {"H128": "O119 0.98", "H129": "O111 0.97", "O119": "H128 0.98, Cu47 1.92, Cu60 1.93", "O99": "Cu46 1.88, Cu59 1.90, Cu41 1.91", "O111": "H129 0.97, Cu46 1.97, Cu57 1.98, Cu63 1.99"}, "moments_muB": {"cell": -1.0, "sizes on the other Cu": "0.50 to 0.58"}, "gap_eV": {"r²SCAN+rVV10": 0.39, "HSE06-D3(BJ)": 2.08}, "dipole_e_Å": 0.04, "positions_Å": "O99 -0.85 9.39 11.75; O111 -0.52 11.60 13.22; O119 -1.08 7.90 14.08; H128 -1.01 8.57 13.36; H129 -0.58 10.71 13.60"}, {"state": "CuCl₂(NH₃)", "formula": "CuNH₃Cl₂", "bonded_neighbours_Å": {"Cu1": "N4 1.97, Cl3 2.10, Cl2 2.10"}, "bader_charges_e": {"Cu1": 0.96, "Cl2": -0.59, "Cl3": -0.59, "N4": -1.06}, "moments_muB": {"molecule": 1.0, "Cu1": 0.62, "Cl2": 0.12, "Cl3": 0.12, "N4": 0.11}, "homo_lumo_gap_eV": {"r²SCAN+rVV10": 1.31, "HSE06-D3(BJ)": 3.09}, "positions_Å": "Cu1 7.90 7.91 6.97; Cl2 9.69 8.97 6.65; Cl3 6.32 6.60 6.52; N4 7.43 8.49 8.79; H5 7.82 9.41 8.98; H6 7.80 7.84 9.47; H7 6.42 8.52 8.90"}, {"state": "HCl", "formula": "HCl", "bonded_neighbours_Å": {"H1": "Cl2 1.28"}, "bader_charges_e": {"H1": 0.29, "Cl2": -0.29}}, {"state": "H₂O", "formula": "H₂O", "bonded_neighbours_Å": {"H1": "O2 0.96"}, "bader_charges_e": {"H1": 0.57, "O2": -1.14}}]}, "run_times": ["r²SCAN+rVV10 relaxation in our DFT code, with the learned potential PET-MAD choosing the steps, 18 runs (128 to 136 atoms): 198 to 1,269 s each on 32 vCPUs (AMD EPYC, AMD EPYC 9755, Intel Xeon, Intel Xeon 6975P-C).", "r²SCAN+rVV10 single point in our DFT code, with a search for lower electronic states, 18 runs (128 to 136 atoms): 407 to 1,077 s each on 32 vCPUs (AMD EPYC, AMD EPYC 9755, Intel Xeon, Intel Xeon 6975P-C).", "search for low forms with the learned potential PET-MAD and D3(BJ), 19 runs (129 to 156 atoms): 971 to 4,401 s each on 16 vCPUs (AMD EPYC, Intel Xeon).", "search for low forms with the learned potential PET-MAD and D3(BJ) (128 atoms): 2,122 s on 32 vCPUs (AMD EPYC).", "rev-vdW-DF2 single point in our DFT code, with a search for lower electronic states, 5 runs (128 to 136 atoms): 1,757 to 5,895 s each on 32 vCPUs (AMD EPYC, AMD EPYC 9755).", "RPBE single point in our DFT code, with a search for lower electronic states, 5 runs (128 to 136 atoms): 2,203 to 6,934 s each on 32 vCPUs (AMD EPYC, AMD EPYC 9755, Intel Xeon).", "HSE06-D3(BJ) single point in our DFT code, with a search for lower electronic states, 5 runs (128 to 136 atoms): 46 to 69 s each on one H100.", "anneals by molecular dynamics, and relaxations with a learned potential, and not DFT, 4 runs (129 to 136 atoms): 80 to 165 s each on one shared H100.", "search for a molecule's low forms with the learned potential OrbMol-v2, 4 runs (2 to 7 atoms): 8 to 19 s each on 8 vCPUs (AMD EPYC).", "r²SCAN+rVV10 relaxation of a molecule in our DFT code, with the learned potential OrbMol-v2 choosing the steps, 4 runs (2 to 7 atoms): 13 to 135 s each on 16 vCPUs (AMD EPYC).", "r²SCAN+rVV10 single point of a molecule in our DFT code, with a search for lower electronic states, 4 runs (2 to 7 atoms): 32 to 64 s each on 8 vCPUs (AMD EPYC).", "rev-vdW-DF2 single point of a molecule in our DFT code, with a search for lower electronic states, 4 runs (2 to 7 atoms): 18 to 65 s each on 8 vCPUs (AMD EPYC, Intel Xeon).", "RPBE single point of a molecule in our DFT code, with a search for lower electronic states, 4 runs (2 to 7 atoms): 9 to 30 s each on 8 vCPUs (AMD EPYC).", "HSE06-D3(BJ) single point of a molecule in our DFT code, with a search for lower electronic states, 3 runs (2 to 4 atoms): 17 to 23 s each on 8 vCPUs (AMD EPYC).", "ωB97M-V single point of a molecule in our DFT code, with a search for lower electronic states, 3 runs (2 to 4 atoms): 60 to 68 s each on 8 vCPUs (AMD EPYC).", "HSE06-D3(BJ) single point of a molecule in our DFT code, with a search for lower electronic states (7 atoms): 9 s on one H200.", "ωB97M-V single point of a molecule in our DFT code, with a search for lower electronic states (7 atoms): 15 s on one H200.", "r²SCAN+rVV10 single point of the bulk crystal in our DFT code, with a search for lower electronic states (16 atoms): 14 s on 16 vCPUs (AMD EPYC).", "rev-vdW-DF2 single point of the bulk crystal in our DFT code, with a search for lower electronic states (16 atoms): 15 s on 16 vCPUs (AMD EPYC).", "RPBE single point of the bulk crystal in our DFT code, with a search for lower electronic states (16 atoms): 12 s on 16 vCPUs (AMD EPYC).", "HSE06-D3(BJ) single point of the bulk crystal in our DFT code, with a search for lower electronic states (16 atoms): 17 s on one H200."]}